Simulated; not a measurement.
{"material": "amorphous SiO₂/largely crystalline HfO₂ with an oxide layer of 50% Sc and 50% V", "family": "dipole layers between amorphous silica and largely crystalline hafnia", "design": {"dopant": "Sc", "codopant": "V", "share": 50}, "added_cations_1e14_per_cm2": {"Sc": 3.63, "V": 3.63}, "method": "Learned potentials made this structure. NEP89 quenched the two films, and PET-MAD relaxed them, and then, with every mass set to 25 u, melted the middle of the stack at 5000 K, held it at 3200 K for 4.5 ps, cooled it to 1400 K in 9 ps and then to 100 K, and relaxed it. r²SCAN at 500 eV (PAW, Γ point, dipole correction) then relaxed it for up to 12 steps, towards 0.12 eV/Å. Atoms tagged 0 stayed where the potentials put them, and those tagged 2 moved as one body. The undoped stacks' and crystalline oxides' values were calculated beforehand in the DFT code, with the same PAW files. A threshold shift is the vacuum step of a blank, which is the same stack with a layer of HfO₂, less this stack's.", "check_against_measurements": "This method missed its check: for six elements, differences between mean shifts were 0.32 V off, where 0.25 was allowed and predicting no change gives 0.44. That supports a large change's direction, and not its size. The other quantities are unchecked. Measured with Sc alone, in other stacks: −0.05 V for a whole film of its oxide, with fixed charge taken out (Adachi et al., ECS Transactions 11(4), 157, 2007). No measured shift was compared for V.", "limits": "There is no silicon channel, gate metal or fixed charge, and the layer was put at the interface by hand. The potentials have no explicit long-range electrostatics. PET-MAD's energies favour large dipoles more than r²SCAN's do, so it probably exaggerates differences between layers. The slab's free faces can set its gap. The melt's height is fixed by an assumed volume for each oxide, which the added thickness mostly repeats.", "note": "This is one small glass. Its step scatters from glass to glass by 0.6 to 1.2 V, depending on the layer, so only the mean of many is a prediction. A state's shares are as the DFT code divides it among the atoms, and another division would give other shares.", "zero_of_the_shifts": "The blank only adds HfO₂ to HfO₂, which should shift nothing, yet its vacuum step lies 0.26 ± 0.05 V from that of the stack with no layer, for an unknown cause. So the zero of these shifts is unsure by about that much, and those from the blank were mostly more negative than the measured ones. This layer's mean shift is negative from the blank and positive from the stack with no layer, so the calculation doesn't show which way it moves a threshold.", "threshold_shift_of_all_cells_V": {"mean": -0.174, "standard_error": 0.071, "cells": 126, "mean_from_the_stack_with_no_layer": 0.092}, "r2SCAN": {"vacuum_step_hafnia_less_silica_eV": -1.353, "slab_gap_eV": 2.273, "highest_filled_state_shares": {"Si": 0.01, "O": 0.93, "Hf": 0.01, "V": 0.01, "Sc": 0.04}, "lowest_empty_state_shares": {"Si": 0.0, "O": 0.26, "Hf": 0.05, "V": 0.69, "Sc": 0.0}, "threshold_shift_V": 0.502, "largest_force_left_eV_per_angstrom": 0.091, "dopants": {"Sc": {"effective_coordination_number": 4.06, "oxygen_bond_angstrom": 2.014, "share_of_its_oxygens_on_Si": 0.31, "share_of_its_oxygens_on_Hf": 0.44}, "V": {"effective_coordination_number": 3.85, "oxygen_bond_angstrom": 1.719, "share_of_its_oxygens_on_Si": 0.06, "share_of_its_oxygens_on_Hf": 0.71}}, "Si_O_Si_bridges": 46, "oxygens_on_one_Si": 4, "O_O_bonds": 0}, "structure_from_the_learned_potentials": {"cell_angstrom": [10.5, 10.5, 29.0], "elements": "Si O Si O O O O O O Si O O O O Si Si O Si O Si O O O O Si O Si Si O O Si O O Si Si Si O O O Si O Si O O O Si Si Si Si O O O O O O O O O O O Si Si O O Si O O Si O O O O O O O Hf Hf O O Hf O O O Hf O O Hf O Hf O O Hf O Hf O O Hf Hf O O Hf O O Hf O O O O Hf Hf Hf O O O O O Hf O Hf O O O O O O O O Hf Hf O O O Hf Hf Hf O O O O O O Hf Hf O V O O Sc Sc O V O O O O Sc V O O O O V O O O O O Sc", "tags": "000101000011010100011110011110011111011001010010000110010001110111100011112121111121212121212111112212112121222211122122222112111221221212221222111111111111111111111111", "positions_angstrom": [[9.522, 5.212, 6.258], [1.116, 10.161, 7.468], [8.882, 2.516, 6.251], [2.282, 9.507, 11.398], [2.77, 6.05, 5.425], [8.08, 2.868, 12.321], [8.828, 3.955, 5.474], [6.67, 3.954, 8.824], [2.35, 8.626, 5.543], [1.227, 9.735, 5.879], [2.478, 6.902, 11.765], [10.337, 7.012, 13.123], [7.623, 1.512, 5.984], [4.098, 8.161, 9.966], [9.323, 7.994, 6.198], [3.411, 4.406, 8.996], [2.025, 3.406, 5.163], [4.542, 7.228, 8.708], [2.175, 1.933, 7.214], [2.928, 0.419, 10.995], [8.857, 1.502, 10.237], [0.76, 1.89, 9.298], [2.14, 1.789, 11.508], [5.944, 7.46, 7.89], [6.15, 8.318, 6.51], [4.292, 0.586, 11.824], [9.44, 7.784, 12.114], [10.421, 8.197, 9.236], [2.892, 0.474, 9.361], [8.635, 5.38, 7.625], [1.447, 2.0, 5.756], [7.772, 7.956, 12.355], [6.253, 2.081, 10.723], [7.893, 9.558, 12.015], [9.077, 2.9, 11.054], [1.329, 2.815, 10.513], [1.71, 0.561, 5.036], [4.278, 3.087, 9.333], [7.219, 0.343, 12.675], [3.375, 7.465, 5.994], [9.518, 6.581, 5.415], [6.798, 1.875, 12.245], [7.717, 8.217, 6.09], [4.334, 5.705, 9.286], [3.365, 7.484, 7.619], [2.111, 4.739, 6.139], [2.596, 8.046, 10.692], [8.258, 4.146, 8.601], [6.875, 0.624, 7.15], [3.033, 4.495, 7.435], [9.944, 7.774, 7.704], [7.658, 9.721, 10.424], [0.106, 3.108, 11.554], [5.924, 9.937, 6.602], [8.842, 2.826, 7.849], [10.102, 9.792, 9.475], [4.935, 7.755, 5.538], [0.576, 4.932, 6.638], [10.242, 9.147, 5.509], [1.484, 7.916, 9.475], [8.687, 0.062, 9.5], [5.814, 2.65, 9.279], [5.98, 1.523, 8.142], [9.653, 7.488, 10.512], [4.466, 1.028, 13.398], [8.887, 4.18, 10.078], [9.532, 9.507, 12.463], [1.67, 0.915, 8.366], [10.326, 1.927, 5.879], [8.086, 10.448, 7.995], [2.089, 4.122, 9.942], [4.772, 10.127, 14.154], [3.262, 1.767, 14.161], [8.467, 1.046, 20.321], [1.426, 4.627, 23.96], [5.068, 10.458, 18.231], [8.431, 6.072, 22.43], [2.346, 9.048, 19.199], [3.255, 6.3, 18.272], [9.965, 7.566, 19.742], [0.959, 6.27, 15.644], [8.351, 3.649, 20.064], [6.674, 2.236, 21.954], [9.916, 2.584, 19.853], [1.419, 2.184, 23.897], [4.911, 3.597, 19.995], [3.175, 3.48, 23.536], [1.465, 6.465, 20.265], [6.676, 3.486, 23.54], [10.066, 1.734, 14.332], [4.929, 9.878, 23.956], [3.2, 2.438, 19.777], [10.173, 7.479, 21.939], [3.385, 7.503, 19.84], [7.624, 2.583, 15.89], [8.208, 8.521, 19.024], [8.456, 10.387, 18.045], [2.683, 0.995, 16.106], [6.679, 10.206, 22.143], [8.432, 9.884, 23.954], [6.739, 2.441, 19.892], [3.179, 4.95, 22.144], [3.166, 1.018, 18.311], [6.682, 7.441, 19.789], [10.176, 10.206, 22.133], [6.626, 9.425, 17.289], [3.174, 2.229, 21.949], [8.422, 6.414, 20.342], [4.929, 0.821, 22.434], [10.179, 8.733, 23.522], [1.427, 0.818, 22.422], [10.168, 2.233, 21.943], [9.116, 10.198, 16.215], [1.276, 3.62, 19.949], [6.788, 1.061, 18.391], [8.427, 2.191, 23.906], [4.929, 6.069, 22.433], [3.132, 3.805, 18.215], [3.18, 8.732, 23.527], [6.689, 7.484, 21.948], [3.183, 7.478, 21.944], [3.181, 10.202, 22.136], [4.923, 4.63, 23.964], [3.847, 9.558, 16.658], [5.05, 8.755, 19.5], [1.428, 7.436, 23.892], [4.909, 1.044, 20.21], [1.51, 5.081, 18.594], [9.789, 2.684, 16.148], [8.439, 7.44, 23.905], [6.678, 4.957, 22.151], [6.309, 6.467, 18.066], [8.427, 0.825, 22.428], [1.428, 6.064, 22.426], [4.892, 4.902, 18.374], [4.922, 2.187, 23.91], [4.914, 1.547, 16.551], [4.934, 7.437, 23.903], [8.428, 4.635, 23.961], [10.178, 4.951, 22.14], [4.983, 6.222, 20.29], [6.684, 8.734, 23.532], [10.174, 3.48, 23.532], [1.43, 9.878, 23.947], [4.219, 8.734, 15.123], [5.526, 7.687, 15.263], [1.126, 0.138, 17.268], [1.422, 2.667, 13.751], [1.712, 6.37, 13.529], [9.511, 4.493, 15.302], [6.098, 2.872, 16.569], [1.63, 10.352, 14.833], [10.49, 4.226, 17.539], [5.659, 2.15, 13.345], [0.047, 6.594, 18.158], [10.235, 10.276, 14.56], [1.34, 10.357, 18.876], [10.301, 9.596, 19.214], [5.224, 4.286, 16.26], [9.562, 1.74, 18.027], [1.808, 4.45, 13.475], [10.049, 5.783, 16.323], [1.404, 2.513, 15.9], [3.01, 7.827, 14.498], [1.377, 1.084, 20.217], [8.81, 6.967, 16.134], [6.511, 3.569, 18.152], [7.01, 7.637, 16.562]]}, "structure_after_r2SCAN": {"cell_angstrom": [10.5, 10.5, 29.0], "elements": "Si O Si O O O O O O Si O O O O Si Si O Si O Si O O O O Si O Si Si O O Si O O Si Si Si O O O Si O Si O O O Si Si Si Si O O O O O O O O O O O Si Si O O Si O O Si O O O O O O O Hf Hf O O Hf O O O Hf O O Hf O Hf O O Hf O Hf O O Hf Hf O O Hf O O Hf O O O O Hf Hf Hf O O O O O Hf O Hf O O O O O O O O Hf Hf O O O Hf Hf Hf O O O O O O Hf Hf O V O O Sc Sc O V O O O O Sc V O O O O V O O O O O Sc", "tags": "000101000011010100011110011110011111011001010010000110010001110111100011112121111121212121212111112212112121222211122122222112111221221212221222111111111111111111111111", "positions_angstrom": [[9.522, 5.212, 6.258], [1.116, 10.161, 7.468], [8.882, 2.516, 6.251], [2.254, 9.464, 11.37], [2.77, 6.05, 5.425], [8.077, 2.811, 12.319], [8.828, 3.955, 5.474], [6.67, 3.954, 8.824], [2.35, 8.626, 5.543], [1.227, 9.735, 5.879], [2.441, 6.81, 11.667], [10.24, 6.767, 12.988], [7.623, 1.512, 5.984], [4.086, 8.158, 9.962], [9.323, 7.994, 6.198], [3.411, 4.401, 8.997], [2.025, 3.406, 5.163], [4.542, 7.228, 8.708], [2.175, 1.933, 7.214], [2.926, 0.356, 10.944], [8.849, 1.453, 10.238], [0.753, 1.877, 9.29], [2.143, 1.727, 11.464], [5.944, 7.46, 7.89], [6.15, 8.318, 6.51], [4.321, 0.509, 11.712], [9.364, 7.602, 12.011], [10.409, 8.165, 9.224], [2.899, 0.442, 9.322], [8.635, 5.38, 7.625], [1.447, 2.0, 5.756], [7.704, 7.838, 12.252], [6.261, 2.052, 10.715], [7.872, 9.441, 11.937], [9.069, 2.854, 11.048], [1.335, 2.792, 10.506], [1.71, 0.561, 5.036], [4.282, 3.086, 9.336], [7.269, 0.251, 12.614], [3.375, 7.465, 5.994], [9.518, 6.581, 5.415], [6.823, 1.791, 12.224], [7.717, 8.217, 6.09], [4.326, 5.706, 9.28], [3.365, 7.484, 7.619], [2.111, 4.739, 6.139], [2.574, 8.006, 10.659], [8.258, 4.146, 8.601], [6.875, 0.624, 7.15], [3.033, 4.495, 7.435], [9.944, 7.774, 7.704], [7.631, 9.651, 10.358], [0.101, 3.041, 11.539], [5.924, 9.937, 6.602], [8.842, 2.826, 7.849], [10.097, 9.753, 9.495], [4.935, 7.755, 5.538], [0.576, 4.932, 6.638], [10.242, 9.147, 5.509], [1.471, 7.892, 9.443], [8.683, 0.023, 9.492], [5.818, 2.646, 9.282], [5.98, 1.523, 8.142], [9.597, 7.376, 10.409], [4.479, 0.869, 13.303], [8.889, 4.144, 10.082], [9.512, 9.316, 12.358], [1.67, 0.915, 8.366], [10.326, 1.927, 5.879], [8.086, 10.448, 7.995], [2.084, 4.102, 9.936], [4.755, 9.922, 13.977], [3.261, 1.597, 14.04], [8.38, 0.704, 20.03], [1.336, 4.277, 23.671], [5.001, 10.133, 17.986], [8.341, 5.722, 22.141], [2.264, 8.726, 18.943], [3.164, 5.982, 17.984], [9.869, 7.238, 19.471], [0.922, 5.986, 15.461], [8.272, 3.308, 19.784], [6.584, 1.886, 21.665], [9.84, 2.25, 19.581], [1.33, 1.833, 23.608], [4.823, 3.267, 19.704], [3.085, 3.129, 23.248], [1.384, 6.123, 19.978], [6.586, 3.136, 23.252], [10.026, 1.458, 14.129], [4.839, 9.527, 23.668], [3.108, 2.124, 19.502], [10.083, 7.129, 21.65], [3.301, 7.172, 19.556], [7.563, 2.277, 15.632], [8.114, 8.188, 18.753], [8.372, 10.06, 17.791], [2.621, 0.735, 15.894], [6.589, 9.856, 21.854], [8.342, 9.534, 23.666], [6.659, 2.126, 19.606], [3.089, 4.6, 21.856], [3.064, 0.679, 18.072], [6.594, 7.095, 19.503], [10.086, 9.855, 21.844], [6.54, 9.104, 17.033], [3.084, 1.879, 21.66], [8.329, 6.078, 20.052], [4.839, 0.47, 22.146], [10.089, 8.383, 23.234], [1.337, 0.467, 22.133], [10.078, 1.883, 21.654], [9.046, 9.844, 15.976], [1.192, 3.294, 19.661], [6.712, 0.761, 18.103], [8.337, 1.841, 23.617], [4.839, 5.718, 22.144], [3.041, 3.478, 17.934], [3.091, 8.381, 23.238], [6.599, 7.134, 21.659], [3.093, 7.127, 21.655], [3.091, 9.852, 21.847], [4.833, 4.279, 23.676], [3.782, 9.256, 16.418], [4.964, 8.419, 19.229], [1.339, 7.086, 23.603], [4.833, 0.71, 19.932], [1.423, 4.765, 18.309], [9.702, 2.394, 15.907], [8.349, 7.09, 23.616], [6.588, 4.607, 21.862], [6.209, 6.149, 17.768], [8.337, 0.474, 22.139], [1.338, 5.713, 22.137], [4.795, 4.579, 18.074], [4.832, 1.836, 23.621], [4.841, 1.248, 16.337], [4.844, 7.087, 23.614], [8.338, 4.284, 23.672], [10.088, 4.6, 21.852], [4.894, 5.884, 20.001], [6.594, 8.384, 23.244], [10.085, 3.13, 23.244], [1.34, 9.527, 23.658], [4.174, 8.484, 14.881], [5.444, 7.386, 14.977], [1.058, -0.224, 16.972], [1.4, 2.46, 13.621], [1.652, 6.139, 13.374], [9.516, 4.187, 15.003], [6.024, 2.564, 16.286], [1.637, 10.154, 14.538], [10.352, 3.936, 17.291], [5.669, 1.995, 13.327], [-0.057, 6.278, 17.893], [10.234, 10.008, 14.371], [1.259, 10.028, 18.587], [10.224, 9.256, 18.931], [5.148, 3.974, 15.968], [9.507, 1.402, 17.762], [1.852, 4.236, 13.296], [9.981, 5.477, 16.069], [1.332, 2.242, 15.738], [2.912, 7.627, 14.295], [1.278, 0.748, 19.937], [8.722, 6.625, 15.869], [6.427, 3.263, 17.865], [6.927, 7.326, 16.279]]}, "run_times": ["melt and quench of 2 cells with the learned potential PET-MAD, 64 runs (168 atoms): 1,994 to 5,073 s each on 4 vCPUs (AMD EPYC, Intel Xeon).", "r²SCAN relaxation, 128 runs (168 atoms): 128 to 999 s each on 16 vCPUs (AMD EPYC, Intel Xeon).", "HSE06 single point, 4 runs (168 atoms): 721 to 1,553 s each on 16 vCPUs (AMD EPYC, Intel Xeon)."]}